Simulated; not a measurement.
{"formula": "CuGaO2", "space_group": "I-42d", "property": "band gap", "method": {"name": "HSE06, without phonons or spin–orbit coupling, but for the values that name the coupling", "program": "dft", "known_error": "In our tests on 80 compounds of Cu or Ag, HSE06 missed the measured gap by 0.35 eV on average, and was usually too narrow."}, "notes": ["The change that spin–orbit coupling makes to the gap is from HSE06 made self-consistent with it.", "The remaining notes are on the crystal's structure and ground state.", "r²SCAN binds monovalent Cu in oxides too weakly against divalent Cu and the metal, by about 0.1 eV for each Cu atom in our test against measurement. So it makes Cu₂O unstable against CuO and Cu, though the real one is stable.", "r²SCAN puts Cu's and Ag's filled d levels too high, so such a compound's gap is typically 0.8 to 1.5 eV too narrow, and can close."], "structure": {"cell": {"a": 4.644, "c": 8.699}, "sites": [["Cu", "4a", 0, 0, 0], ["Ga", "4b", 0, 0, 0.5], ["O", "8d", 0.2946, 0.25, 0.125]], "relaxed_in": "r²SCAN", "starting_structure": "a calculated one from the Open Quantum Materials Database"}, "values": {"band_gap_eV": 0.41, "gap_type": "direct", "valence_top_at": "Γ", "conduction_bottom_at": "Γ", "least_direct_gap_eV": 0.41, "band_gap_with_spin_orbit_eV": 0.38, "least_direct_gap_with_spin_orbit_eV": 0.38}, "measured": ["Measured on GaCuO2 (Pna21): band gap 1.47 eV (powder, diffuse reflectance absorption edge).", "Measured on CuGaO2 (phase not stated): optical gap 3.6 eV (direct absorption edge, at F and L points)."], "ground_state": {"method": "r²SCAN", "program": "dft", "energy_above_hull_meV_per_atom": 176, "band_gap_eV": 0.0, "magnetic_order": "none"}, "notes_on_the_results": {"notes": ["The remaining notes are on the crystal's structure and ground state.", "The crystal lies 176 meV per atom above another structure of this formula, one from the Materials Project in space group R-3m."]}, "run_times": {"this_property": ["HSE06 single point with band energies, 2 runs (8 atoms, 147 k-points): 16 s (bands at 8 k-points) and 19 s (bands at 3 k-points) on 16 vCPUs (AMD EPYC).", "HSE06 single point (8 atoms, 147 k-points): 9 s on 16 vCPUs (AMD EPYC).", "r²SCAN+SOC single point with band energies (8 atoms, 288 k-points, with a search for the band edges over many further k-points): 12 s on 16 vCPUs (AMD EPYC).", "HSE06+SOC single point with band energies, 2 runs (8 atoms, 147 k-points): 96 s (bands at 2 k-points) and 2.0 min (bands at 3 k-points) on 16 vCPUs (AMD EPYC).", "Together these used 73 vCPU-minutes."]}}